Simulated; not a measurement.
{"material": "amorphous Zr₆₁Si₃₉", "nominal_atomic_percent": {"Si": 39.0, "Zr": 61.0}, "how_its_cells_were_made": "The learned potential PET-MAD-S 1.6 cooled 6 melts of about 100 atoms (starting temperature 2300 to 2700 K) at 26 to 30 K/ps, with its pressure corrected to DFT's, to 45% of their starting temperature, and then to 300 K in a few ps. VASP, in r²SCAN at one k-point, without spin, then relaxed each glass's atoms and volume at 0 K. So fast a quench leaves more disorder than a real glass has, and the composition may really crystallise or unmix.", "cell": "Number 5 of 6. One cell's values scatter about the glass's.", "atoms_in_the_cell": {"Si": 39, "Zr": 61}, "structure": {"method": "A learned potential's quench, relaxed in r²SCAN by VASP.", "cubic_cell_side_angstrom": 12.497, "positions_angstrom": {"Si": [[10.53, 1.51, 8.92], [3.11, 7.4, 6.76], [0.24, 12.01, 1.5], [11.89, 0.36, 11.9], [8.19, 5.54, 6.08], [5.5, 7.3, 3.47], [6.96, 2.01, 4.02], [0.64, 12.29, 6.75], [7.54, 0.44, 2.27], [1.42, 8.48, 11.8], [1.47, 5.0, 10.98], [1.58, 9.85, 9.71], [9.25, 6.05, 9.71], [3.04, 1.97, 7.0], [11.21, 4.81, 2.18], [11.04, 1.52, 3.69], [4.99, 3.61, 12.11], [10.1, 2.14, 12.43], [2.6, 2.78, 2.62], [7.05, 0.79, 10.08], [2.33, 10.17, 4.15], [2.89, 7.74, 1.12], [6.0, 8.06, 10.41], [6.98, 4.5, 1.15], [12.46, 3.94, 6.1], [1.59, 1.24, 10.51], [0.28, 9.02, 4.69], [7.72, 10.15, 5.65], [8.96, 5.78, 2.55], [10.32, 9.84, 3.44], [4.96, 3.63, 7.22], [3.86, 5.1, 4.27], [7.43, 5.09, 8.32], [10.11, 7.0, 6.25], [5.83, 10.94, 7.12], [0.52, 4.88, 8.65], [8.9, 10.2, 0.23], [4.11, 11.81, 0.76], [9.64, 10.16, 9.07]], "Zr": [[3.31, 12.03, 5.81], [10.07, 8.02, 1.32], [2.44, 3.05, 0.02], [12.1, 11.81, 9.23], [10.54, 9.82, 6.3], [12.36, 11.68, 4.2], [1.51, 9.68, 6.94], [4.48, 0.87, 11.14], [1.78, 11.42, 11.93], [10.06, 12.17, 1.58], [0.58, 2.17, 8.07], [0.61, 9.35, 1.92], [1.1, 4.76, 3.63], [7.43, 2.15, 12.35], [1.86, 7.16, 9.23], [10.83, 1.45, 6.32], [4.05, 9.58, 11.58], [7.81, 8.01, 7.88], [6.9, 5.54, 11.1], [8.24, 7.69, 4.4], [11.48, 9.94, 11.59], [10.41, 4.5, 7.82], [4.22, 5.29, 1.72], [0.26, 6.73, 6.3], [7.67, 2.81, 6.5], [4.4, 2.56, 4.73], [12.06, 3.05, 10.79], [8.78, 8.31, 10.95], [4.24, 9.21, 8.48], [5.95, 3.24, 9.65], [11.24, 7.95, 8.65], [4.78, 6.09, 8.73], [5.43, 0.94, 7.84], [0.71, 6.07, 0.83], [5.55, 6.18, 6.05], [6.76, 4.73, 3.78], [5.97, 12.09, 4.58], [9.03, 2.87, 2.41], [2.79, 12.13, 8.75], [10.24, 4.43, 4.73], [4.34, 9.64, 2.34], [2.55, 7.42, 3.97], [1.18, 1.91, 4.85], [8.41, 12.21, 7.67], [5.2, 1.83, 1.8], [11.38, 7.12, 3.63], [11.69, 6.5, 10.85], [4.91, 9.18, 5.35], [3.82, 6.23, 11.45], [6.7, 10.66, 9.73], [8.82, 3.16, 9.93], [9.4, 12.29, 10.88], [6.94, 7.37, 1.08], [2.59, 0.09, 2.73], [9.6, 4.99, 12.43], [7.48, 10.08, 2.74], [12.41, 2.34, 1.65], [6.66, 11.54, 0.15], [2.53, 4.69, 6.61], [2.99, 3.37, 9.41], [9.07, 12.35, 4.54]]}}, "density": {"method": "The volume that VASP's r²SCAN gave after the learned potential's quench.", "known_error": "Against 31 measured amorphous metals it was 3% high on average, and its root-mean-square error in a change was 9%.", "g_per_cm3": 5.67}, "resistivity": {"method": "Calculated by the Kubo–Greenwood formula, in r²SCAN without spin, by our plane-wave PAW DFT code, at 500 eV on a shifted 3×3×3 mesh. The formula's delta function is broadened to a half-width of 0.1 eV at 1/e of its height. The conductivity is averaged over the axes. The structure is VASP's relaxed one, with no thermal motion, so the temperature enters only by the Fermi function. Spin–orbit coupling, localisation beyond the cell, and a real sample's impurities, voids and surfaces are left out.", "known_error": "It narrowly missed our bar on 93 measured amorphous metals with under 40% of Mn, Fe and Co. It was about 10% low on average, and the root-mean-square error of the logarithm was 26% (32% among films), against 53% for one constant. By a split made afterwards, the 71 that are based on transition metals give 21% against 28%, with 83% of clearly different pairs in the right order, where our bar is 85%. All ten that measure over 300 µΩ cm came out at 0.4 to 0.7 of that. Only one of the 93 held nitrogen, and none was a boride or phosphide of an early transition metal.", "cautions": ["Some of these results are doubtful; see the notes after them."], "at_300_k_microohm_cm": 219.0, "at_other_broadenings_microohm_cm": {"0.05 eV": 221.0, "0.2 eV": 217.0, "0.4 eV": 203.0}, "notes_on_the_results": {"cautions": ["In this cell, the program found no broadening at which the conductivity is level at 300 K.", "The ten checked alloys that were calculated at over 200 µΩ cm came out at 0.5 to 1.4 of their measured values, and mostly too low."]}}, "density_of_states": {"method": "Our sums over the same levels, in r²SCAN without spin, by our plane-wave PAW DFT code, each broadened by exp(−x²/s²) with s = 0.15 eV, and counting both spins.", "known_error": "It wasn't checked against measurements. A measured Sommerfeld coefficient is larger than the bare one, by the electrons' coupling to vibrations and spins.", "at_the_fermi_level_per_ev_and_atom": 0.64}, "run_times": ["r²SCAN ground state and Kubo–Greenwood sums in our DFT code (100 atoms): 201 s on 16 vCPUs (AMD EPYC)."]}